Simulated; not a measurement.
{"material": "amorphous SiO₂/largely crystalline HfO₂ with an oxide layer of 75% Sc and 25% Sm", "family": "dipole layers between amorphous silica and largely crystalline hafnia", "design": {"dopant": "Sm", "codopant": "Sc", "share": 75}, "added_cations_1e14_per_cm2": {"Sc": 5.44, "Sm": 1.81}, "method": "Learned potentials made this structure. NEP89 quenched the two films, and PET-MAD relaxed them, and then, with every mass set to 25 u, melted the middle of the stack at 5000 K, held it at 3200 K for 4.5 ps, cooled it to 1400 K in 9 ps and then to 100 K, and relaxed it. r²SCAN in our DFT code at 500 eV (PAW, Γ point, dipole correction) then relaxed it for up to 12 steps, towards 0.12 eV/Å. Atoms tagged 0 stayed where the potentials put them, and those tagged 2 moved as one body. The undoped stacks' and crystalline oxides' values were calculated beforehand in our DFT code, with the same PAW files. A threshold shift is the vacuum step of a blank, which is the same stack with a layer of HfO₂, less this stack's. The learned potential is poor for open 4f shells, so it melted Y in place of Sm, and only the DFT relaxation tells the two apart. There Sm is trivalent, with its 4f electrons held in the core, so their levels are left out of the gap.", "check_against_measurements": "This method missed its check: for six elements, differences between mean shifts were 0.32 V off, where 0.25 was allowed and predicting no change gives 0.44. That supports a large change's direction, and not its size. The other quantities are unchecked. Measured with Sc alone, in other stacks: −0.05 V for a whole film of its oxide, with fixed charge taken out (Adachi et al., ECS Transactions 11(4), 157, 2007). No measured shift was compared for Sm.", "limits": "There is no silicon channel, gate metal or fixed charge, and the layer was put at the interface by hand. The potentials have no explicit long-range electrostatics. PET-MAD's energies favour large dipoles more than r²SCAN's do, so it probably exaggerates differences between layers. The slab's free faces can set its gap. The melt's height is fixed by an assumed volume for each oxide, which the added thickness mostly repeats.", "note": "This is one small glass. Its step scatters from glass to glass by 0.6 to 1.2 V, depending on the layer, so only the mean of many is a prediction. A state's shares are as our DFT code divides it among the atoms, and another division would give other shares.", "caution": "Some of these results are doubtful; see the notes after them.", "zero_of_the_shifts": "The blank only adds HfO₂ to HfO₂, which should shift nothing, yet its vacuum step lies 0.26 ± 0.05 V from that of the stack with no layer, for an unknown cause. So the zero of these shifts is unsure by about that much, and those from the blank were mostly more negative than the measured ones. This layer's mean shift is negative from the blank and positive from the stack with no layer, so the calculation doesn't show which way it moves a threshold.", "threshold_shift_of_all_cells_V": {"mean": -0.193, "standard_error": 0.064, "cells": 128, "mean_from_the_stack_with_no_layer": 0.072}, "r2SCAN": {"vacuum_step_hafnia_less_silica_eV": -1.867, "slab_gap_eV": 4.347, "highest_filled_state_shares": {"O": 0.94, "Si": 0.0, "Hf": 0.03, "Sc": 0.02, "Sm": 0.0}, "lowest_empty_state_shares": {"O": 0.41, "Si": 0.0, "Hf": 0.57, "Sc": 0.02, "Sm": 0.0}, "threshold_shift_V": 0.09, "largest_force_left_eV_per_angstrom": 0.062, "dopants": {"Sc": {"effective_coordination_number": 4.91, "oxygen_bond_angstrom": 2.071, "share_of_its_oxygens_on_Si": 0.37, "share_of_its_oxygens_on_Hf": 0.78}, "Sm": {"effective_coordination_number": 5.25, "oxygen_bond_angstrom": 2.313, "share_of_its_oxygens_on_Si": 0.75, "share_of_its_oxygens_on_Hf": 0.58}}, "Si_O_Si_bridges": 37, "oxygens_on_one_Si": 22, "O_O_bonds": 0}, "structure_from_the_learned_potentials": {"cell_angstrom": [10.5, 10.5, 29.0], "elements": "O O Si O Si Si Si O O O O Si O O O O O O O Si O Si O Si O Si Si O O Si O Si O O O O O Si O O Si O Si Si O O Si O O O O Si Si O O O Si O Si O O O O O O O O Si O Si Si O O O O O Hf O O Hf Hf Hf O O Hf O O O O O Hf O O Hf Hf Hf Hf O O O O O Hf O Hf O O O Hf O O O O O O O Hf Hf Hf Hf Hf O Hf Hf O O O O O O Hf O O Hf O O O Hf O O Hf O O O O O Sc Sc O Sm O Sc O O O O O O O Sc Sc Sm Sc O", "tags": "10101110010010010110101010010010010000111011101000000100111001110110001011212111111121122221121212111121122121122222111111212111111121111221111111111111111111111111", "positions_angstrom": [[3.819, 1.601, 9.976], [4.858, 1.587, 7.512], [4.804, 6.627, 9.387], [4.294, 5.002, 6.59], [10.221, 6.142, 10.889], [3.804, 2.031, 14.825], [6.948, 5.237, 13.715], [9.667, 4.363, 5.994], [8.791, 8.791, 8.138], [1.103, 5.318, 10.666], [9.619, 6.216, 7.658], [8.195, 3.984, 6.615], [2.646, 6.417, 12.393], [8.882, 0.385, 5.043], [7.023, 5.058, 6.259], [1.04, 1.403, 10.479], [2.601, 3.229, 5.778], [8.119, 4.109, 13.979], [6.775, 3.801, 10.278], [2.325, 1.642, 5.879], [1.372, 1.702, 13.291], [7.65, 1.052, 5.889], [2.927, 3.322, 15.312], [9.894, 7.629, 8.394], [3.007, 8.508, 15.058], [5.708, 5.776, 6.847], [1.197, 8.036, 6.118], [9.553, 6.463, 14.964], [0.794, 8.129, 7.716], [0.125, 5.529, 6.564], [5.524, 7.428, 10.578], [8.999, 10.402, 8.143], [2.305, 1.253, 7.482], [1.86, 2.831, 17.583], [0.942, 1.291, 5.136], [7.701, 0.554, 7.441], [5.988, 5.991, 8.434], [3.509, 1.893, 8.389], [8.808, 8.743, 13.755], [10.141, 6.721, 12.408], [2.635, 5.281, 11.224], [0.524, 9.231, 5.266], [5.265, 8.448, 11.799], [3.091, 9.75, 16.14], [10.323, 0.398, 14.772], [8.339, 3.732, 8.212], [0.495, 0.375, 13.299], [3.242, 3.494, 8.398], [4.696, 9.592, 6.955], [5.389, 7.23, 6.185], [7.774, 2.646, 5.836], [4.857, 0.524, 6.254], [4.173, 8.086, 6.863], [8.971, 5.26, 10.404], [3.883, 7.493, 8.356], [3.593, 0.827, 5.27], [8.29, 3.898, 9.837], [7.71, 2.719, 16.09], [9.049, 7.142, 13.543], [1.544, 5.079, 7.224], [6.196, 0.616, 5.355], [9.722, 0.604, 12.168], [3.052, 3.789, 11.67], [10.172, 7.476, 9.966], [0.556, 6.672, 5.497], [9.18, 0.313, 9.684], [1.253, 9.509, 12.946], [10.387, 0.167, 5.623], [2.803, 8.039, 6.002], [2.924, 4.26, 6.993], [9.978, 1.351, 10.632], [10.269, 0.291, 7.233], [7.381, 0.412, 17.457], [8.498, 0.932, 21.133], [6.096, 4.44, 22.133], [5.767, 4.298, 13.172], [1.821, 6.186, 23.11], [5.174, 6.115, 20.267], [5.005, 2.696, 20.73], [8.885, 8.012, 19.017], [5.907, 5.852, 18.262], [7.816, 10.406, 12.774], [4.142, 1.816, 13.257], [8.56, 7.974, 21.131], [9.506, 0.938, 22.888], [4.621, 9.506, 16.661], [2.987, 4.502, 19.32], [6.094, 0.939, 22.141], [8.292, 2.687, 23.235], [3.151, 7.938, 23.072], [6.984, 6.192, 21.515], [7.708, 6.268, 19.559], [1.768, 5.904, 17.234], [1.821, 9.683, 23.114], [3.985, 7.945, 21.192], [6.985, 2.689, 21.516], [6.281, 2.5, 17.565], [8.29, 6.182, 23.23], [7.394, 0.35, 14.651], [10.112, 9.878, 19.408], [2.366, 0.891, 19.611], [6.7, 5.812, 15.25], [9.508, 4.438, 22.875], [5.089, 1.115, 18.514], [8.615, 4.597, 15.935], [3.147, 0.936, 23.061], [0.07, 2.68, 22.172], [7.631, 6.507, 12.963], [6.985, 9.69, 21.518], [8.435, 4.39, 21.139], [7.373, 4.496, 17.734], [8.29, 9.684, 23.241], [0.069, 6.185, 22.174], [0.068, 9.684, 22.183], [6.094, 7.94, 22.142], [0.781, 4.433, 23.948], [4.034, 4.41, 21.197], [3.898, 1.0, 21.047], [2.798, 8.249, 13.03], [9.028, 4.39, 19.182], [3.102, 4.384, 17.101], [0.361, 7.614, 18.885], [9.506, 7.938, 22.884], [8.829, 10.281, 16.007], [3.149, 4.44, 23.06], [2.724, 6.214, 21.287], [2.992, 7.978, 19.39], [2.627, 9.577, 21.269], [9.906, 0.973, 17.171], [4.956, 3.944, 17.87], [5.796, 9.821, 18.337], [5.064, 9.652, 20.383], [0.781, 0.938, 23.957], [8.874, 0.923, 19.011], [6.962, 1.67, 12.426], [3.813, 9.188, 11.623], [7.418, 2.548, 19.396], [1.82, 2.685, 23.108], [0.78, 7.932, 23.955], [7.516, 9.587, 19.516], [1.619, 9.54, 19.244], [2.915, 0.736, 15.464], [0.383, 4.824, 19.735], [2.598, 2.777, 21.267], [10.31, 3.676, 15.87], [1.943, 9.577, 17.255], [1.461, 2.943, 19.499], [0.151, 6.971, 16.699], [6.534, 9.409, 11.771], [5.257, 7.547, 15.569], [9.216, 2.742, 10.535], [2.542, 1.872, 11.653], [5.227, 2.128, 15.645], [4.978, 7.821, 13.313], [3.77, 5.619, 10.102], [9.16, 8.57, 17.002], [6.37, 7.768, 17.698], [4.404, 6.14, 16.894], [9.972, 2.572, 19.216], [1.792, 6.199, 19.32], [0.851, 2.099, 15.985], [5.331, 2.943, 11.443], [6.798, 2.42, 14.306], [9.416, 5.788, 17.587]]}, "structure_after_r2SCAN": {"cell_angstrom": [10.5, 10.5, 29.0], "elements": "O O Si O Si Si Si O O O O Si O O O O O O O Si O Si O Si O Si Si O O Si O Si O O O O O Si O O Si O Si Si O O Si O O O O Si Si O O O Si O Si O O O O O O O O Si O Si Si O O O O O Hf O O Hf Hf Hf O O Hf O O O O O Hf O O Hf Hf Hf Hf O O O O O Hf O Hf O O O Hf O O O O O O O Hf Hf Hf Hf Hf O Hf Hf O O O O O O Hf O O Hf O O O Hf O O Hf O O O O O Sc Sc O Sm O Sc O O O O O O O Sc Sc Sm Sc O", "tags": "10101110010010010110101010010010010000111011101000000100111001110110001011212111111121122221121212111121122121122222111111212111111121111221111111111111111111111111", "positions_angstrom": [[3.73, 1.552, 9.965], [4.858, 1.587, 7.512], [4.768, 6.573, 9.368], [4.294, 5.002, 6.59], [10.155, 6.153, 10.868], [3.616, 1.847, 14.784], [6.832, 5.086, 13.672], [9.667, 4.363, 5.994], [8.791, 8.791, 8.138], [1.012, 5.306, 10.592], [9.619, 6.216, 7.658], [8.195, 3.984, 6.615], [2.542, 6.387, 12.313], [8.882, 0.385, 5.043], [7.023, 5.058, 6.259], [0.923, 1.47, 10.48], [2.601, 3.229, 5.778], [7.98, 3.943, 13.915], [6.699, 3.893, 10.205], [2.325, 1.642, 5.879], [1.217, 1.676, 13.308], [7.65, 1.052, 5.889], [2.778, 3.16, 15.25], [9.894, 7.629, 8.394], [2.762, 8.375, 14.932], [5.708, 5.776, 6.847], [1.197, 8.036, 6.118], [9.42, 6.31, 14.913], [0.794, 8.129, 7.716], [0.125, 5.529, 6.564], [5.478, 7.32, 10.591], [8.999, 10.402, 8.143], [2.305, 1.253, 7.482], [1.685, 2.579, 17.502], [0.942, 1.291, 5.136], [7.701, 0.554, 7.441], [5.988, 5.991, 8.434], [3.509, 1.893, 8.389], [8.635, 8.632, 13.775], [10.035, 6.701, 12.395], [2.539, 5.241, 11.154], [0.524, 9.231, 5.266], [5.152, 8.428, 11.705], [2.846, 9.561, 16.062], [10.16, 0.237, 14.679], [8.339, 3.732, 8.212], [0.362, 0.336, 13.23], [3.242, 3.494, 8.398], [4.696, 9.592, 6.955], [5.389, 7.23, 6.185], [7.774, 2.646, 5.836], [4.857, 0.524, 6.254], [4.173, 8.086, 6.863], [8.892, 5.302, 10.384], [3.883, 7.493, 8.356], [3.593, 0.827, 5.27], [8.227, 3.942, 9.818], [7.51, 2.536, 16.002], [8.909, 7.034, 13.527], [1.544, 5.079, 7.224], [6.196, 0.616, 5.355], [9.596, 0.598, 12.131], [2.91, 3.754, 11.647], [10.152, 7.5, 9.972], [0.556, 6.672, 5.497], [9.11, 0.341, 9.675], [1.152, 9.52, 12.784], [10.387, 0.167, 5.623], [2.803, 8.039, 6.002], [2.924, 4.26, 6.993], [9.865, 1.391, 10.633], [10.269, 0.291, 7.233], [7.175, 0.168, 17.34], [8.304, 0.673, 21.037], [5.904, 4.177, 22.032], [5.603, 4.201, 13.157], [1.629, 5.923, 23.009], [4.969, 5.861, 20.176], [4.811, 2.44, 20.647], [8.67, 7.743, 18.89], [5.723, 5.61, 18.174], [7.704, 10.332, 12.692], [3.991, 1.656, 13.224], [8.378, 7.718, 21.026], [9.314, 0.674, 22.787], [4.353, 9.306, 16.636], [2.782, 4.251, 19.233], [5.902, 0.676, 22.039], [8.1, 2.424, 23.134], [2.958, 7.675, 22.97], [6.792, 5.929, 21.414], [7.486, 6.017, 19.48], [1.563, 5.666, 17.174], [1.629, 9.42, 23.012], [3.79, 7.684, 21.093], [6.792, 2.425, 21.414], [6.091, 2.268, 17.484], [8.098, 5.918, 23.129], [7.209, 0.218, 14.55], [9.918, 9.65, 19.318], [2.184, 0.63, 19.509], [6.59, 5.622, 15.222], [9.316, 4.175, 22.774], [4.914, 0.884, 18.467], [8.432, 4.42, 15.889], [2.954, 0.672, 22.96], [-0.123, 2.416, 22.071], [7.505, 6.379, 12.948], [6.792, 9.426, 21.417], [8.242, 4.134, 21.042], [7.199, 4.253, 17.673], [8.098, 9.42, 23.14], [-0.124, 5.922, 22.073], [-0.124, 9.42, 22.082], [5.902, 7.676, 22.041], [0.589, 4.17, 23.847], [3.836, 4.147, 21.099], [3.711, 0.746, 20.938], [2.672, 8.232, 12.883], [8.842, 4.138, 19.101], [2.916, 4.165, 17.044], [0.173, 7.391, 18.816], [9.314, 7.675, 22.783], [8.643, 10.064, 15.883], [2.956, 4.176, 22.959], [2.526, 5.955, 21.195], [2.798, 7.725, 19.291], [2.422, 9.313, 21.172], [9.698, 0.754, 17.063], [4.782, 3.721, 17.805], [5.598, 9.592, 18.254], [4.87, 9.389, 20.291], [0.589, 0.675, 23.856], [8.68, 0.667, 18.896], [6.86, 1.581, 12.353], [3.7, 9.134, 11.455], [7.224, 2.295, 19.311], [1.628, 2.421, 23.007], [0.588, 7.669, 23.854], [7.323, 9.335, 19.419], [1.411, 9.285, 19.16], [2.708, 0.561, 15.408], [0.184, 4.569, 19.653], [2.407, 2.513, 21.172], [10.124, 3.503, 15.884], [1.686, 9.349, 17.156], [1.261, 2.68, 19.405], [-0.005, 6.793, 16.642], [6.424, 9.384, 11.656], [5.062, 7.362, 15.48], [9.091, 2.774, 10.569], [2.426, 1.838, 11.66], [5.035, 1.898, 15.608], [4.826, 7.854, 13.219], [3.709, 5.556, 10.054], [8.98, 8.383, 16.918], [6.185, 7.545, 17.623], [4.193, 5.901, 16.83], [9.776, 2.318, 19.124], [1.584, 5.954, 19.247], [0.642, 1.902, 15.916], [5.233, 2.89, 11.306], [6.585, 2.269, 14.244], [9.184, 5.664, 17.544]]}, "notes_on_the_results": {"known_limit": "Where our DFT code holds a lanthanide's 4f shell in the core, it uses pslibrary's PAW files with an added f projector. That projector was set by agreement with VASP, so a repeat in VASP isn't wholly independent. "}, "run_times": ["melt and quench of 2 cells with the learned potential PET-MAD, 64 runs (164 atoms): 2,531 to 5,647 s each on 4 vCPUs (AMD EPYC, Intel Xeon).", "r²SCAN relaxation in our DFT code, 128 runs (164 atoms): 131 to 772 s each on 16 vCPUs (AMD EPYC, Intel Xeon).", "HSE06 single point in our DFT code, 4 runs (164 atoms): 539 to 1,003 s each on 16 vCPUs (AMD EPYC, Intel Xeon)."]}